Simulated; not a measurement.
{"formula": "K2As2P", "space_group": "Fmmm", "property": "relaxed structure and formation energy", "method": {"name": "r²SCAN+rVV10", "program": "dft", "known_error": "On compounds with a large volume per atom in our tests, it missed measured formation enthalpies by 0.06 eV per atom and volumes by 1.7% on average. Its competing phases and elements may have used any of our builds. Put on one zero, their energies agreed within 0.13 meV per atom in nine of ten, but about one magnetic run in fifty ended in another state."}, "notes": ["A learned potential took the relaxation's first steps, and DFT finished it. No distortion of lower symmetry was looked for, except any that an order of spins or orbitals brings, so the crystal may be unstable against one.", "The hull is built from a list of measured and predicted phases of these elements, in the same method. Most of those were relaxed by a learned potential and then loosely by DFT, which in a few left the potential's cell as it was.", "A label such as K1 counts that element's sites, in the structure's order.", "The formation energy is relative to bcc K, grey As and black P (measured enthalpies usually start from red P or else from white P, which lies higher).", "Our list of phases has no other structure of this formula, so none was compared."], "caution": "Some of these results are doubtful; see the notes after them.", "values": {"formation_energy_eV_per_atom": -0.522, "energy_above_hull_meV_per_atom": 19, "cohesive_energy_eV_per_atom": 2.82, "band_gap_eV": 0.66, "gap_is_direct": false, "least_direct_gap_eV": 0.67, "density_g_per_cm3": 2.88, "volume_Å3_per_atom": 29.9, "magnetic_order": "none", "dimensions_of_bonding": 3, "is_polar": false, "nearest_neighbours_Å": {"As–P": 2.28, "K–As": 3.39, "K–P": 3.39}, "neighbours": {"K1": "4 As at 3.45 Å and 4 P at 3.48 Å", "K2": "2 P at 3.39 Å and 8 As (4 at 3.39 and 4 at 3.46 Å)", "As": "1 P at 2.28 Å, 1 As at 2.40 Å (P–As–As 119°) and 6 K (2 at 3.39, 2 at 3.45 and 2 at 3.46 Å)", "P": "2 As at 2.28 Å (121° apart) and 6 K (2 at 3.39 and 4 at 3.48 Å)"}, "lowest_mixture_of_other_formulas": [{"formula": "K2As3", "space_group": "Fmmm", "share_of_atoms": 0.667, "formation_energy_eV_per_atom": -0.531, "structure_is_by_analogy": true}, {"formula": "K2P3", "space_group": "Fddd", "share_of_atoms": 0.333, "formation_energy_eV_per_atom": -0.56, "structure_is_from": "the Materials Project"}], "energy_above_that_mixture_meV_per_atom": 19}, "structure": {"cell": {"a": 8.456, "b": 9.652, "c": 14.655}, "sites": [["K", "8f", 0.25, 0.25, 0.25], ["K", "8h", 0, 0.2433, 0], ["As", "16n", 0.235, 0, 0.4182], ["P", "8i", 0, 0, 0.3419]], "relaxed_in": "r²SCAN+rVV10", "before_relaxation": {"source": "a calculated one from the Open Quantum Materials Database", "space_group": "Fmmm", "cell": {"a": 8.709, "b": 9.816, "c": 14.925}, "sites": [["K", "8f", 0.25, 0.25, 0.25], ["K", "8h", 0, 0.2424, 0], ["As", "16n", 0.2303, 0, 0.4185], ["P", "8i", 0, 0, 0.342]]}}, "notes_on_the_results": {"notes": ["With a gap as narrow as this crystal's, r²SCAN+rVV10 can put the wrong valley lowest, as it does in Ge.", "The relaxed crystal is itself among the listed phases, one from OQMD.", "No moments survive from a start with parallel spins.", "The band gap is indirect, from the zone-boundary point k = (0, 1, 0) to a point near k = (0.17, 1, 0). At their nearest, the two edges' k-points lie 0.12 Å⁻¹ apart. The least direct gap lies at the zone-boundary point k = (0, 1, 0). Here k is in the reciprocal axes of the conventional cell.", "At its size, the gap in r²SCAN+rVV10 is typically 20 to 40% too narrow, by our tests, and can be under half the real one."]}, "run_times": {"relaxation_and_ground_state": ["The learned potential PET-MAD, first guess at the structure, which DFT may not use (10 atoms): 11 s on 4 vCPUs (AMD EPYC).", "r²SCAN+rVV10 single point, 2 runs (10 atoms): 9 s (32 k-points, spin-polarised) and 15 s (147 k-points) on 4 vCPUs.", "r²SCAN+rVV10 relaxation (10 atoms, 75 k-points, 6 steps): 11 s on 4 vCPUs (AMD EPYC 9R45).", "r²SCAN+rVV10 single point with band energies (10 atoms, 75 k-points, bands at 88 k-points): 6 s on 16 vCPUs (AMD EPYC).", "r²SCAN+rVV10 single point with band energies, 3 runs (10 atoms, 75 k-points, bands at 11 k-points): 9 to 30 s each on 4 vCPUs (AMD EPYC), summing to 58 s.", "Together these used 8.5 vCPU-minutes."]}}